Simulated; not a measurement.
{"series": "A free film of tetragonal (P4₂/nmc) ZrO2 with (110) faces, at its crystal's own lattice, with 2 × (H2O taken up) on each face of the cell", "what_changes": "the thickness", "about": "These values are gathered from the members' own records, and the series may have further members that aren't given here. A pair of members is compared in the methods that have both. The methods disagree on it if two put it in opposite orders, each by more than any stated margin, and it's otherwise too close to tell if one is within that margin. Signs are counted likewise. A percentage is null where the mean size is within the margin. Agreement between methods doesn't show that they're right.", "quantities": [{"quantity": "the mean surface energy of its two faces, against free H2O at 0 K, in J/m²", "methods_and_checks": ["Single points, in VASP unless another code is named, on r²SCAN+rVV10 structures that the learned potential PET-MAD searched, at 0 K with static nuclei. One-shot HSE06 is HSE06's energy and levels on r²SCAN+rVV10's orbitals, without self-consistency. r²SCAN+rVV10's adsorption energies of water, with no vibrations, against 10 heats measured on oxides' powders: 39% off on average (our mark is 25%), and 10 are too large in size; the changes between them are 59% off (mark 50%), and 26 of 33 go the right way. This missed our marks. r²SCAN+rVV10's adsorption energies of water and ammonia, with no vibrations, against 6 from thermal desorption off single faces of TiO2 and MgO: 24% off on average (our mark is 25%), and 5 are too large in size; the changes between them are 40% off (mark 50%), and 6 of 6 go the right way. This met our marks. r²SCAN+rVV10's surface energies with water, against 7 measured on powders: 62% off on average (our mark is 25%), and 0 are too large in size; the changes between them are 92% off (mark 50%), and 13 of 17 go the right way. This missed our marks. A search with twice the effort, from another seed, found a lower form, by over 0.02 J/m², in 3 of 34 films with an ending or moved ions that keep their phase. The largest gain was 0.09 J/m², or 8% of their mean surface energy. The records give the forms so found, but a film with no such start may have missed as much."], "members": [{"member": "2 layers", "r²SCAN+rVV10": -0.223, "r²SCAN": -0.244, "PBEsol": -0.278, "LDA": -0.612, "one-shot HSE06": -0.104, "HSE06": -0.109}, {"member": "4 layers", "r²SCAN+rVV10": -0.228, "r²SCAN": -0.256, "PBEsol": -0.293, "LDA": -0.629, "one-shot HSE06": -0.113, "HSE06": -0.118}, {"member": "6 layers", "note": "The bare film that its change counts from is only metastable, 0.54 J/m² over one that has left the phase, in r²SCAN+rVV10.", "r²SCAN+rVV10": -0.226, "r²SCAN": -0.256, "PBEsol": -0.292, "LDA": -0.628, "one-shot HSE06": -0.111, "HSE06": -0.117}, {"member": "8 layers", "note": "The bare film that its change counts from is only metastable, 0.48 J/m² over one that has left the phase, in r²SCAN+rVV10.", "r²SCAN+rVV10": -0.227, "r²SCAN": -0.258, "PBEsol": -0.293, "LDA": -0.627, "one-shot HSE06": -0.113, "HSE06": -0.119}], "agreement": {"margin": 0.02, "all methods": {"on_each_member's_sign": {"agree": 4, "disagree": 0}, "on_each_pair's_order": {"agree": 0, "disagree": 0, "too_close_to_tell": 6}}, "r²SCAN against r²SCAN+rVV10": {"on_each_member's_sign": {"agree": 4, "disagree": 0}, "on_each_pair's_order": {"agree": 0, "disagree": 0, "too_close_to_tell": 6}, "mean_difference": -0.0275, "mean_absolute_difference_as_percent_of_the_mean_size": 12.2, "mean_absolute_difference_in_changes_between_members_as_percent_of_their_mean_size": null}, "PBEsol against r²SCAN+rVV10": {"on_each_member's_sign": {"agree": 4, "disagree": 0}, "on_each_pair's_order": {"agree": 0, "disagree": 0, "too_close_to_tell": 6}, "mean_difference": -0.063, "mean_absolute_difference_as_percent_of_the_mean_size": 27.9, "mean_absolute_difference_in_changes_between_members_as_percent_of_their_mean_size": null}, "LDA against r²SCAN+rVV10": {"on_each_member's_sign": {"agree": 4, "disagree": 0}, "on_each_pair's_order": {"agree": 0, "disagree": 0, "too_close_to_tell": 6}, "mean_difference": -0.398, "mean_absolute_difference_as_percent_of_the_mean_size": 176.1, "mean_absolute_difference_in_changes_between_members_as_percent_of_their_mean_size": null}, "one-shot HSE06 against r²SCAN+rVV10": {"on_each_member's_sign": {"agree": 4, "disagree": 0}, "on_each_pair's_order": {"agree": 0, "disagree": 0, "too_close_to_tell": 6}, "mean_difference": 0.116, "mean_absolute_difference_as_percent_of_the_mean_size": 51.2, "mean_absolute_difference_in_changes_between_members_as_percent_of_their_mean_size": null}, "HSE06 against r²SCAN+rVV10": {"on_each_member's_sign": {"agree": 4, "disagree": 0}, "on_each_pair's_order": {"agree": 0, "disagree": 0, "too_close_to_tell": 6}, "mean_difference": 0.11, "mean_absolute_difference_as_percent_of_the_mean_size": 48.8, "mean_absolute_difference_in_changes_between_members_as_percent_of_their_mean_size": null}}}, {"quantity": "the film's energy over the compound's usual crystal, against free H2O at 0 K, in meV per cation", "methods_and_checks": ["Single points, in VASP unless another code is named, on r²SCAN+rVV10 structures that the learned potential PET-MAD searched, at 0 K with static nuclei. One-shot HSE06 is HSE06's energy and levels on r²SCAN+rVV10's orbitals, without self-consistency. r²SCAN+rVV10's adsorption energies of water, with no vibrations, against 10 heats measured on oxides' powders: 39% off on average (our mark is 25%), and 10 are too large in size; the changes between them are 59% off (mark 50%), and 26 of 33 go the right way. This missed our marks. r²SCAN+rVV10's adsorption energies of water and ammonia, with no vibrations, against 6 from thermal desorption off single faces of TiO2 and MgO: 24% off on average (our mark is 25%), and 5 are too large in size; the changes between them are 40% off (mark 50%), and 6 of 6 go the right way. This met our marks. r²SCAN+rVV10's surface energies with water, against 7 measured on powders: 62% off on average (our mark is 25%), and 0 are too large in size; the changes between them are 92% off (mark 50%), and 13 of 17 go the right way. This missed our marks. A search with twice the effort, from another seed, found a lower form, by over 0.02 J/m², in 3 of 34 films with an ending or moved ions that keep their phase. The largest gain was 0.09 J/m², or 8% of their mean surface energy. The records give the forms so found, but a film with no such start may have missed as much."], "members": [{"member": "2 layers", "r²SCAN+rVV10": -123.4, "r²SCAN": -121.6, "PBEsol": -150.5, "LDA": -450.8, "one-shot HSE06": 10.7, "HSE06": 5.5}, {"member": "4 layers", "r²SCAN+rVV10": -33.2, "r²SCAN": -26.0, "PBEsol": -42.2, "LDA": -204.8, "one-shot HSE06": 50.0, "HSE06": 46.7}, {"member": "6 layers", "note": "The bare film that its change counts from is only metastable, 0.54 J/m² over one that has left the phase, in r²SCAN+rVV10.", "r²SCAN+rVV10": -1.2, "r²SCAN": 9.4, "PBEsol": -1.8, "LDA": -118.2, "one-shot HSE06": 66.0, "HSE06": 63.1}, {"member": "8 layers", "note": "The bare film that its change counts from is only metastable, 0.48 J/m² over one that has left the phase, in r²SCAN+rVV10.", "r²SCAN+rVV10": 14.0, "r²SCAN": 26.5, "PBEsol": 18.2, "LDA": -74.7, "one-shot HSE06": 73.3, "HSE06": 70.8}], "agreement": {"margin": 3.0, "all methods": {"on_each_member's_sign": {"agree": 0, "disagree": 4}, "on_each_pair's_order": {"agree": 6, "disagree": 0}}, "r²SCAN against r²SCAN+rVV10": {"on_each_member's_sign": {"agree": 3, "disagree": 0, "too_close_to_tell": 1}, "on_each_pair's_order": {"agree": 6, "disagree": 0}, "mean_difference": 8.03, "mean_absolute_difference_as_percent_of_the_mean_size": 18.7, "mean_absolute_difference_in_changes_between_members_as_percent_of_their_mean_size": 8.0}, "PBEsol against r²SCAN+rVV10": {"on_each_member's_sign": {"agree": 3, "disagree": 0, "too_close_to_tell": 1}, "on_each_pair's_order": {"agree": 6, "disagree": 0}, "mean_difference": -8.12, "mean_absolute_difference_as_percent_of_the_mean_size": 23.8, "mean_absolute_difference_in_changes_between_members_as_percent_of_their_mean_size": 23.0}, "LDA against r²SCAN+rVV10": {"on_each_member's_sign": {"agree": 2, "disagree": 1, "too_close_to_tell": 1}, "on_each_pair's_order": {"agree": 6, "disagree": 0}, "mean_difference": -176.0, "mean_absolute_difference_as_percent_of_the_mean_size": 410.2, "mean_absolute_difference_in_changes_between_members_as_percent_of_their_mean_size": 173.5}, "one-shot HSE06 against r²SCAN+rVV10": {"on_each_member's_sign": {"agree": 1, "disagree": 2, "too_close_to_tell": 1}, "on_each_pair's_order": {"agree": 6, "disagree": 0}, "mean_difference": 86.0, "mean_absolute_difference_as_percent_of_the_mean_size": 200.1, "mean_absolute_difference_in_changes_between_members_as_percent_of_their_mean_size": 54.1}, "HSE06 against r²SCAN+rVV10": {"on_each_member's_sign": {"agree": 1, "disagree": 2, "too_close_to_tell": 1}, "on_each_pair's_order": {"agree": 6, "disagree": 0}, "mean_difference": 82.5, "mean_absolute_difference_as_percent_of_the_mean_size": 192.0, "mean_absolute_difference_in_changes_between_members_as_percent_of_their_mean_size": 52.2}}}, {"quantity": "the film's gap, in eV", "methods_and_checks": ["Single points, in VASP unless another code is named, on r²SCAN+rVV10 structures that the learned potential PET-MAD searched, at 0 K with static nuclei. One-shot HSE06 is HSE06's energy and levels on r²SCAN+rVV10's orbitals, without self-consistency. The crystals' ionisation energies in HSE06, one-shot or self-consistent, against 9 from photoemission on oxides and GaN: 7% off on average (our mark is 10%), and 3 are too large in size; the changes between them are 71% off (mark 50%), and 24 of 27 go the right way. This missed our marks. A search with twice the effort, from another seed, found a lower form, by over 0.02 J/m², in 3 of 34 films with an ending or moved ions that keep their phase. The largest gain was 0.09 J/m², or 8% of their mean surface energy. The records give the forms so found, but a film with no such start may have missed as much. With hydrogen on the faces, the levels depend on which of several nearly tied arrangements is lowest. In 33 of our first 94 watered films with several forms, those within 0.1 eV of each other differed by over 0.5 eV in the vacuum's step, and by up to 1.9 eV, or 30% of an ionisation energy. One-shot gaps are wider than self-consistent ones by 10% in TiO2, 32% in CeO2, and within 5% of them in our other compounds that had both."], "members": [{"member": "2 layers", "r²SCAN+rVV10": 4.82, "one-shot HSE06": 5.97, "HSE06": 5.74}, {"member": "4 layers", "r²SCAN+rVV10": 4.74, "one-shot HSE06": 5.98, "HSE06": 5.84}, {"member": "6 layers", "note": "The bare film that its change counts from is only metastable, 0.54 J/m² over one that has left the phase, in r²SCAN+rVV10.", "r²SCAN+rVV10": 4.65, "one-shot HSE06": 5.9, "HSE06": 5.78}, {"member": "8 layers", "note": "The bare film that its change counts from is only metastable, 0.48 J/m² over one that has left the phase, in r²SCAN+rVV10.", "r²SCAN+rVV10": 4.6, "one-shot HSE06": 5.85, "HSE06": 5.74}], "agreement": {"margin": 0.05, "all methods": {"on_each_member's_sign": {"agree": 4, "disagree": 0}, "on_each_pair's_order": {"agree": 2, "disagree": 1, "too_close_to_tell": 3}}, "one-shot HSE06 against r²SCAN+rVV10": {"on_each_member's_sign": {"agree": 4, "disagree": 0}, "on_each_pair's_order": {"agree": 4, "disagree": 0, "too_close_to_tell": 2}, "mean_difference": 1.22, "mean_absolute_difference_as_percent_of_the_mean_size": 26.0, "mean_absolute_difference_in_changes_between_members_as_percent_of_their_mean_size": 41.3}, "HSE06 against r²SCAN+rVV10": {"on_each_member's_sign": {"agree": 4, "disagree": 0}, "on_each_pair's_order": {"agree": 2, "disagree": 1, "too_close_to_tell": 3}, "mean_difference": 1.07, "mean_absolute_difference_as_percent_of_the_mean_size": 22.8, "mean_absolute_difference_in_changes_between_members_as_percent_of_their_mean_size": 92.0}}}, {"quantity": "the crystal's ionisation energy through the film's faces, as their mean, in eV", "methods_and_checks": ["Single points, in VASP unless another code is named, on r²SCAN+rVV10 structures that the learned potential PET-MAD searched, at 0 K with static nuclei. One-shot HSE06 is HSE06's energy and levels on r²SCAN+rVV10's orbitals, without self-consistency. The crystals' ionisation energies in HSE06, one-shot or self-consistent, against 9 from photoemission on oxides and GaN: 7% off on average (our mark is 10%), and 3 are too large in size; the changes between them are 71% off (mark 50%), and 24 of 27 go the right way. This missed our marks. A search with twice the effort, from another seed, found a lower form, by over 0.02 J/m², in 3 of 34 films with an ending or moved ions that keep their phase. The largest gain was 0.09 J/m², or 8% of their mean surface energy. The records give the forms so found, but a film with no such start may have missed as much. With hydrogen on the faces, the levels depend on which of several nearly tied arrangements is lowest. In 33 of our first 94 watered films with several forms, those within 0.1 eV of each other differed by over 0.5 eV in the vacuum's step, and by up to 1.9 eV, or 30% of an ionisation energy. One-shot gaps are wider than self-consistent ones by 10% in TiO2, 32% in CeO2, and within 5% of them in our other compounds that had both."], "members": [{"member": "2 layers", "r²SCAN+rVV10": 6.05, "one-shot HSE06": 6.77, "HSE06": 6.74}, {"member": "4 layers", "r²SCAN+rVV10": 5.97, "one-shot HSE06": 6.69, "HSE06": 6.69}, {"member": "6 layers", "note": "The bare film that its change counts from is only metastable, 0.54 J/m² over one that has left the phase, in r²SCAN+rVV10.", "r²SCAN+rVV10": 6.09, "one-shot HSE06": 6.81, "HSE06": 6.81}, {"member": "8 layers", "note": "The bare film that its change counts from is only metastable, 0.48 J/m² over one that has left the phase, in r²SCAN+rVV10.", "r²SCAN+rVV10": 6.08, "one-shot HSE06": 6.8, "HSE06": 6.8}], "agreement": {"margin": 0.05, "all methods": {"on_each_member's_sign": {"agree": 4, "disagree": 0}, "on_each_pair's_order": {"agree": 2, "disagree": 0, "too_close_to_tell": 4}}, "one-shot HSE06 against r²SCAN+rVV10": {"on_each_member's_sign": {"agree": 4, "disagree": 0}, "on_each_pair's_order": {"agree": 3, "disagree": 0, "too_close_to_tell": 3}, "mean_difference": 0.72, "mean_absolute_difference_as_percent_of_the_mean_size": 11.9, "mean_absolute_difference_in_changes_between_members_as_percent_of_their_mean_size": 0.0}, "HSE06 against r²SCAN+rVV10": {"on_each_member's_sign": {"agree": 4, "disagree": 0}, "on_each_pair's_order": {"agree": 2, "disagree": 0, "too_close_to_tell": 4}, "mean_difference": 0.713, "mean_absolute_difference_as_percent_of_the_mean_size": 11.8, "mean_absolute_difference_in_changes_between_members_as_percent_of_their_mean_size": 23.1}}}, {"quantity": "the energy of the change from the bare film, against free H2O at 0 K, in eV for each (H2O taken up)", "methods_and_checks": ["Single points, in VASP unless another code is named, on r²SCAN+rVV10 structures that the learned potential PET-MAD searched, at 0 K with static nuclei. One-shot HSE06 is HSE06's energy and levels on r²SCAN+rVV10's orbitals, without self-consistency. r²SCAN+rVV10's adsorption energies of water, with no vibrations, against 10 heats measured on oxides' powders: 39% off on average (our mark is 25%), and 10 are too large in size; the changes between them are 59% off (mark 50%), and 26 of 33 go the right way. This missed our marks. r²SCAN+rVV10's adsorption energies of water and ammonia, with no vibrations, against 6 from thermal desorption off single faces of TiO2 and MgO: 24% off on average (our mark is 25%), and 5 are too large in size; the changes between them are 40% off (mark 50%), and 6 of 6 go the right way. This met our marks. r²SCAN+rVV10's surface energies with water, against 7 measured on powders: 62% off on average (our mark is 25%), and 0 are too large in size; the changes between them are 92% off (mark 50%), and 13 of 17 go the right way. This missed our marks. A search with twice the effort, from another seed, found a lower form, by over 0.02 J/m², in 3 of 34 films with an ending or moved ions that keep their phase. The largest gain was 0.09 J/m², or 8% of their mean surface energy. The records give the forms so found, but a film with no such start may have missed as much."], "members": [{"member": "2 layers", "r²SCAN+rVV10": -2.597, "r²SCAN": -2.425, "PBEsol": -2.335, "LDA": -2.845, "one-shot HSE06": -2.247, "HSE06": -2.248}, {"member": "4 layers", "r²SCAN+rVV10": -2.132, "r²SCAN": -1.944, "PBEsol": -1.918, "LDA": -2.458, "one-shot HSE06": -1.749, "HSE06": -1.753}, {"member": "6 layers", "note": "The bare film that its change counts from is only metastable, 0.54 J/m² over one that has left the phase, in r²SCAN+rVV10.", "r²SCAN+rVV10": -1.951, "r²SCAN": -1.758, "PBEsol": -1.748, "LDA": -2.295, "one-shot HSE06": -1.566, "HSE06": -1.57}, {"member": "8 layers", "note": "The bare film that its change counts from is only metastable, 0.48 J/m² over one that has left the phase, in r²SCAN+rVV10.", "r²SCAN+rVV10": -1.872, "r²SCAN": -1.677, "PBEsol": -1.678, "LDA": -2.236, "one-shot HSE06": -1.49, "HSE06": -1.494}], "agreement": {"margin": 0.03, "all methods": {"on_each_member's_sign": {"agree": 4, "disagree": 0}, "on_each_pair's_order": {"agree": 6, "disagree": 0}}, "r²SCAN against r²SCAN+rVV10": {"on_each_member's_sign": {"agree": 4, "disagree": 0}, "on_each_pair's_order": {"agree": 6, "disagree": 0}, "mean_difference": 0.187, "mean_absolute_difference_as_percent_of_the_mean_size": 8.7, "mean_absolute_difference_in_changes_between_members_as_percent_of_their_mean_size": 3.1}, "PBEsol against r²SCAN+rVV10": {"on_each_member's_sign": {"agree": 4, "disagree": 0}, "on_each_pair's_order": {"agree": 6, "disagree": 0}, "mean_difference": 0.218, "mean_absolute_difference_as_percent_of_the_mean_size": 10.2, "mean_absolute_difference_in_changes_between_members_as_percent_of_their_mean_size": 9.1}, "LDA against r²SCAN+rVV10": {"on_each_member's_sign": {"agree": 4, "disagree": 0}, "on_each_pair's_order": {"agree": 6, "disagree": 0}, "mean_difference": -0.321, "mean_absolute_difference_as_percent_of_the_mean_size": 15.0, "mean_absolute_difference_in_changes_between_members_as_percent_of_their_mean_size": 15.5}, "one-shot HSE06 against r²SCAN+rVV10": {"on_each_member's_sign": {"agree": 4, "disagree": 0}, "on_each_pair's_order": {"agree": 6, "disagree": 0}, "mean_difference": 0.375, "mean_absolute_difference_as_percent_of_the_mean_size": 17.5, "mean_absolute_difference_in_changes_between_members_as_percent_of_their_mean_size": 4.5}, "HSE06 against r²SCAN+rVV10": {"on_each_member's_sign": {"agree": 4, "disagree": 0}, "on_each_pair's_order": {"agree": 6, "disagree": 0}, "mean_difference": 0.372, "mean_absolute_difference_as_percent_of_the_mean_size": 17.4, "mean_absolute_difference_in_changes_between_members_as_percent_of_their_mean_size": 4.1}}}, {"quantity": "the mean surface stress, in N/m", "methods_and_checks": ["Single points, in VASP unless another code is named, on r²SCAN+rVV10 structures that the learned potential PET-MAD searched, at 0 K with static nuclei. One-shot HSE06 is HSE06's energy and levels on r²SCAN+rVV10's orbitals, without self-consistency. It hasn't been checked against measurements. A search with twice the effort, from another seed, found a lower form, by over 0.02 J/m², in 3 of 34 films with an ending or moved ions that keep their phase. The largest gain was 0.09 J/m², or 8% of their mean surface energy. The records give the forms so found, but a film with no such start may have missed as much."], "members": [{"member": "2 layers", "r²SCAN+rVV10": -0.52}, {"member": "4 layers", "r²SCAN+rVV10": -0.3}, {"member": "6 layers", "note": "The bare film that its change counts from is only metastable, 0.54 J/m² over one that has left the phase, in r²SCAN+rVV10.", "r²SCAN+rVV10": -0.25}, {"member": "8 layers", "note": "The bare film that its change counts from is only metastable, 0.48 J/m² over one that has left the phase, in r²SCAN+rVV10.", "r²SCAN+rVV10": -0.22}]}]}